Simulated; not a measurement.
{"step": "Al(Me-amd)I* → AlI* + Me-amd*", "abbreviations": {"Me-amd": "N,N'-dimethylacetamidinate, C4H9N2"}, "face": "θ-CuAl₂(101)", "about": "Part of a network of reactions for the thermal atomic layer deposition of CuAl2 on itself. The slab was cut from the crystal at rev-vdW-DF2's lattice (a = 6.044, c = 4.870 Å), and is 6.3 Å thick, with its lowest 42% of atoms held and Al and Cu outermost. In rev-vdW-DF2 its surface energy is 20% above that of the lowest face that was tried, (001), at chemical potentials midway between those of the film's equilibria with its two neighbouring solids. In rev-vdW-DF2's tests of this slab with Cl, CO and an adatom, a finer k-mesh than the energies' moved an energy of adsorption by up to 0.03 eV (2.5%), a wider cell (where the site was the same) by 0.01 eV (1.1%), and more held layers by 0.11 eV (10.4%), where the percentages are of those energies' mean size. By rev-vdW-DF2's static energies this ending would take up more Al even at the film's Al-poor limit, so a lone fragment here binds to a face that would probably be partly covered. The film is taken to be this form of the crystal, though it may grow in another, or be amorphous.", "method": "Plane-wave PAW DFT in our DFT code. rev-vdW-DF2 made the structures and vibrations, from starts that learned potentials proposed, and r²SCAN+rVV10, optB88-vdW and RPBE are single points on those structures. optB88-vdW is close kin to rev-vdW-DF2, so their agreement shows little, and RPBE has no dispersion, so it binds large fragments too weakly. A star marks what is adsorbed. Each fragment is alone in its cell on a clean face, where a film that grows is crowded and rough. Energies are electronic, with no zero-point energy unless they say so. The slab is Al48Cu24, with its lowest 30 atoms held, in a cell of 1.41 nm² by 25 Å, with a dipole correction. Its k-mesh is 2×2 shifted for structures and 3×3 shifted for energies, which are extrapolated from a Gaussian smearing of 0.2 eV. Each energy had a search for lower electronic states. rev-vdW-DF2's also tested for a magnet, and the other methods have spin only where it found one. Wavenumbers are with the slab held still, so by the reduced mass the stretch of a bond to one of its atoms is too low, by up to about half where that atom is much the lighter. Reactants and products are each at their lowest found, and apart, from runs that aren't among those timed here. Atoms count as bonded within 1.22 times the sum of their covalent radii plus 0.1 Å, and hollows of different stacking aren't told apart.", "search": "The learned potential PET-MAD began 32 scans, and refined the lowest. Another learned potential climbed from 32 copies of the lowest tops. DFT tried 3 of the lowest paths, and a lower one may exist. Moves between sites and conformers are taken to be faster than the step. One calculator jumped between all these structures, which is the likely cause of any warning on its trajectory's energy.", "known_errors": ["Against 15 barriers of small molecules on Ru, Rh, Ir and NiAl, derived from measurements (three are those of functionals that match molecular beams, one of them RPBE), the mean absolute error was 0.41 eV (46% of the mean size) in rev-vdW-DF2, 0.50 (55%) in r²SCAN+rVV10, 0.35 (39%) in optB88-vdW and 0.16 (18%) in RPBE. On average rev-vdW-DF2 put the 7 from the gas 0.56 eV (77%) too low, the 5 splittings on the surface 0.29 eV (31%) too low and the 3 recombinations 0.28 eV (22%) too high. In rev-vdW-DF2, 29 differences between them of over 0.2 eV (0.87 on average) were 58% off, and 86% had the right sign. So rev-vdW-DF2 missed our pass mark (0.2 eV and 25%, with differences under 50% off and 85% right in sign). RPBE met it. Trends between faces are barely tested. No measured case had a halogen, a precursor or a large ligand, or was on Mo or a silicide.", "In all 26 whole reactions that were checked against tabulated enthalpies (of metal halides, carbonyls and RuO₄), all four methods put the way from the gaseous precursor to the film too far uphill, by a mean 1.6 to 1.9 eV a molecule (47% to 57% of the mean size). Their spread doesn't show this error, and how it's shared among the steps is unknown.", "A random 162 steps were searched again on PET-MAD alone, about three times as hard and from another seed. In rev-vdW-DF2 its top was over 0.1 eV lower (about 14% of a typical barrier) in 24, and that much higher in 11. Only 10 of the lower ones were converged saddles that lead to the products, and those were at most 0.5 eV lower.", "As a test of the program alone, VASP made r²SCAN+rVV10 single points on the same structures for 1099 steps of smaller fragments without spin. Its barriers differed from our DFT code's by a mean 0.004 eV (0.6% of their mean size), and by at most 0.03."], "outcome": "The top is a saddle that was converged on DFT's forces, with a negative curvature along its mode. DFT relaxations from its two sides gave the structures before and after it. Those could stop at 0.05 eV/Å, so either may be a shelf and no true minimum.", "reaction_energy_eV": {"rev-vdW-DF2": 0.27, "r²SCAN+rVV10": 0.42, "optB88-vdW": 0.34, "RPBE": 0.09, "range": "0.33 eV, 118% of their mean size (0.15 eV without RPBE)", "signs": "agree"}, "in_rev-vdW-DF2": {"apart": {"Al(Me-amd)I*": "Al to 1 Al and 1 Cu; N to 1 Al", "AlI*": "Al to 5 Al and 1 Cu", "Me-amd*": "N to 1 Al (×2)"}, "along_the_path": {"before": {"eV_against_the_top_on_the_structures_mesh": -0.77, "parting_Al1–N12_Å": 1.96, "bonded": "Al to 1 Al and 1 Cu; N to 1 Al"}, "top": {"eV_against_the_top_on_the_structures_mesh": 0.0, "parting_Al1–N12_Å": 2.78, "bonded": "Al to 1 Al and 1 Cu; N to 1 Al (×2)"}, "after": {"eV_against_the_top_on_the_structures_mesh": -0.2, "parting_Al1–N12_Å": 4.16, "bonded": "Al to 2 Al and 1 Cu; N to 1 Al (×2)"}}, "at_the_top": {"bonds_to_the_slab_Å": {"Al1–Cu(s)": [2.26], "Al1–Al(s)": [2.73], "N6–Al(s)": [1.93], "N12–Al(s)": [2.05]}, "own_bonds_Å": {"C2–N6": 1.47, "N6–C7": 1.34, "C7–C8": 1.5, "C7–N12": 1.35, "N12–C13": 1.47, "Al1–I17": 2.53}, "bader_charge_e": -0.48, "bader_charges_e": {"Al1": 1.18, "C2": 0.31, "N6": -1.38, "C7": 0.97, "C8": 0.01, "N12": -1.35, "C13": 0.3, "I17": -0.7}, "work_function_eV": {"clean": 4.6, "with_it": 3.86}, "d_band_centre_of_the_bonded_atoms_when_clean_eV": -3.3, "largest_move_of_a_slab_atom_Å": 0.56, "structure_Å": "Al1 0.00 0.00 1.70; C2 3.18 -2.67 2.48; H3 3.58 -3.69 2.62; H4 3.92 -2.11 1.89; H5 3.09 -2.17 3.45; N6 1.90 -2.66 1.75; C7 0.78 -2.99 2.42; C8 0.89 -3.63 3.77; H9 0.79 -2.88 4.57; H10 0.09 -4.37 3.90; H11 1.85 -4.13 3.90; N12 -0.43 -2.74 1.87; C13 -1.60 -2.99 2.74; H14 -2.47 -2.50 2.29; H15 -1.83 -4.06 2.81; H16 -1.45 -2.57 3.75; I17 0.52 0.28 4.16; Cu(s) 0.34 -0.36 -0.50; Al(s) -1.14 1.75 -0.06; Al(s) 1.91 -2.12 -0.10; Al(s) -0.77 -2.70 -0.15"}}, "run_times": ["a search for a fragment's poses with the learned potential PET-MAD (89 atoms): 619 s on 16 vCPUs (AMD EPYC).", "a search for a step's saddles with the learned potential PET-MAD (89 atoms): 1,209 s on 16 vCPUs (Intel Xeon).", "rev-vdW-DF2 search for a saddle and its ends in our DFT code, with the learned potential PET-MAD choosing the steps, 2 runs (89 atoms): 1,471 to 1,833 s each on 16 vCPUs (AMD EPYC, Intel Xeon).", "rev-vdW-DF2 relaxation of a slab in our DFT code (72 atoms): 53 s on 16 vCPUs (Intel Xeon).", "rev-vdW-DF2 single point on a slab in our DFT code, with a search for lower electronic states, 3 runs (72 to 89 atoms): 18 to 295 s each on 16 vCPUs (AMD EPYC, Intel Xeon).", "r²SCAN+rVV10 single point on a slab in our DFT code, with a search for lower electronic states, 2 runs (72 to 89 atoms): 292 to 322 s each on 16 vCPUs (Intel Xeon).", "optB88-vdW single point on a slab in our DFT code, with a search for lower electronic states, 2 runs (72 to 89 atoms): 32 to 115 s each on 16 vCPUs (Intel Xeon).", "RPBE single point on a slab in our DFT code, with a search for lower electronic states, 2 runs (72 to 89 atoms): 27 to 41 s each on 16 vCPUs (AMD EPYC).", "searches for saddles and their ends with a learned potential, and not DFT (89 atoms): 20 s on one shared H100.", "rev-vdW-DF2 force constants of an adsorbate by finite differences in our DFT code, 3 runs (89 atoms): 534 to 627 s each on 16 vCPUs (AMD EPYC, Intel Xeon)."]}